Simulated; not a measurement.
{"formula": "CsPaAs2", "space_group": "R-3m", "property": "relaxed structure and formation energy", "method": {"name": "r²SCAN+rVV10", "program": "dft", "known_error": "On compounds of Pa to Cm in our tests, with or without rVV10, it missed over 50 measured formation enthalpies by 0.07 to 0.08 eV per atom and 147 volumes by 2.2% on average. Its competing phases and elements may have used any of our builds. Put on one zero, their energies agreed within 0.13 meV per atom in nine of ten, but about one magnetic run in fifty ended in another state."}, "notes": ["A learned potential took the relaxation's first steps, and DFT finished it. No distortion of lower symmetry was looked for, except any that an order of spins or orbitals brings, so the crystal may be unstable against one.", "The values with spin–orbit coupling rest on a further run, with no atom moved. All the others leave it out. With Pa to Cm we haven't tested the coupling's effect on the formation energy against measurement, and it can differ much between functionals and between programs.", "The hull is built from a list of measured and predicted phases of these elements, in the same method. Most of those were relaxed by a learned potential and then loosely by DFT, which in a few left the potential's cell as it was.", "In our tests the cohesive energies of Th to Cm missed by up to 1 eV per atom.", "The formation energy is relative to bcc Cs, tetragonal Pa and grey As.", "Our list of phases has no other structure of this formula, so none was compared.", "Few compounds of Pa have been made, so a missing competing phase is likelier than usual.", "Protactinium has no stable isotope, so this crystal is radioactive.", "The gap in r²SCAN+rVV10 is typically 20 to 30% too narrow, by our tests."], "values": {"formation_energy_eV_per_atom": -0.987, "energy_above_hull_meV_per_atom": 0, "cohesive_energy_eV_per_atom": 4.43, "band_gap_eV": 1.29, "gap_is_direct": false, "least_direct_gap_eV": 1.35, "density_g_per_cm3": 6.51, "volume_Å3_per_atom": 32.78, "magnetic_order": "none", "formation_energy_with_spin_orbit_eV_per_atom": -1.007, "band_gap_with_spin_orbit_eV": 1.2, "least_direct_gap_with_spin_orbit_eV": 1.22, "dimensions_of_bonding": 3, "is_polar": false, "nearest_neighbours_Å": {"Pa–As": 2.85, "Cs–As": 3.67}, "neighbours": {"Cs": "6 As at 3.67 Å", "Pa": "6 As at 2.85 Å [PaAs₆ octahedron, angles 83 to 97°]", "As": "3 Pa at 2.85 Å and 3 Cs at 3.67 Å"}, "lowest_mixture_of_other_formulas": [{"formula": "Pa3As4", "space_group": "I-43d", "share_of_atoms": 0.583, "formation_energy_eV_per_atom": -1.184, "structure_is_from": "the Materials Project"}, {"formula": "Cs5As4", "space_group": "C2/m", "share_of_atoms": 0.25, "formation_energy_eV_per_atom": -0.624, "structure_is_by_analogy": true}, {"formula": "Cs2As", "space_group": "Pnma", "share_of_atoms": 0.167, "formation_energy_eV_per_atom": -0.535, "structure_is_by_analogy": true}], "energy_above_that_mixture_meV_per_atom": -51}, "structure": {"cell": {"a": 4.27, "c": 24.914}, "sites": [["Cs", "3a", 0, 0, 0], ["Pa", "3b", 0, 0, 0.5], ["As", "6c", 0, 0, 0.2241]], "relaxed_in": "r²SCAN+rVV10", "before_relaxation": {"source": "a calculated one from the Alexandria database", "space_group": "R-3m", "cell": {"a": 4.323, "c": 25.058}, "sites": [["Cs", "3a", 0, 0, 0], ["Pa", "3b", 0, 0, 0.5], ["As", "6c", 0, 0, 0.2231]]}}, "notes_on_the_results": {"notes": ["Through its 6 As, Pa shares edges with 6 Pa. That count leaves out Cs.", "The relaxed crystal is itself among the listed phases, one from Alexandria.", "No moments survive from a start with parallel spins.", "The band gap is indirect, from a point near k = (0.23, 0.11, 1.1) to the zone-boundary point k = (0, 0, 1.5). The least direct gap lies at a point near k = (0.29, 0, 1.02). Here k is in the reciprocal axes of the conventional cell."]}, "run_times": {"relaxation_and_ground_state": ["The learned potential PET-MAD, first guess at the structure, which DFT may not use (4 atoms): 13 s on 4 vCPUs (AMD EPYC).", "r²SCAN+rVV10 single point, 3 runs (4 atoms): from 4 s (49 k-points) to 5 s (338 k-points) on 4 vCPUs, summing to 14 s.", "r²SCAN+rVV10 relaxation (4 atoms, 100 k-points, 6 steps): 7 s on 4 vCPUs (AMD EPYC).", "r²SCAN+rVV10 single point with band energies, 4 runs (4 atoms, 81 k-points): from 4 s (bands at 15 k-points) to 8 s (bands at 51 k-points) on 4 vCPUs, summing to 23 s.", "r²SCAN+rVV10+SOC single point with band energies (4 atoms, 49 k-points, bands at 12 k-points): 7 s on 4 vCPUs (AMD EPYC).", "Together these used 4.3 vCPU-minutes."]}}